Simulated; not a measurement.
{"formula": "Cs2CuBr5", "space_group": "I4mm", "property": "refractive index and optical absorption", "method": {"name": "r²SCAN+rVV10 by independent particles, moved to HSE06's gap, without excitons, local fields, phonons or spin–orbit coupling", "program": "dft", "known_error": "In our tests on 54 crystals with direct gaps over 1.2 eV, it missed the refractive index measured below the gap by 3% on average, while Abbe numbers were about a quarter too high, and absorption near the edge was often only half the measured."}, "notes": ["The onsets share the error of HSE06's gap. In our tests on 80 compounds of Cu or Ag, HSE06 missed the measured gap by 0.35 eV on average, and was usually too narrow."], "caution": "Some of these results are doubtful; see the notes after them.", "structure": {"cell": {"a": 7.478, "c": 10.148}, "sites": [["Cs", "4b", 0, 0.5, 0], ["Cu", "2a", 0, 0, 0.2201], ["Br", "2a", 0, 0, 0.9507], ["Br", "8c", 0.223, 0.223, 0.252]], "relaxed_in": "r²SCAN+rVV10", "starting_structure": "a calculated one from the Alexandria database"}, "values": {"refractive_index_at_long_wavelengths": 2.74, "electronic_permittivity": 7.5, "refractive_index_at_589_nm": 0.9, "refractive_index_at_589_nm_by_polarisation": {"across c": 1.02, "along c": 0.72}, "birefringence_at_long_wavelengths": 0.803, "birefringence_at_589_nm": 0.297, "abbe_number": null, "onset_of_direct_absorption_at_1_per_μm_eV": 1.13, "onset_above_band_gap_eV": 0.21, "onset_of_direct_absorption_at_10_per_μm_eV": 1.17, "direct_absorption_at_589_nm_per_μm": 41, "efficiency_of_an_ideal_solar_cell_0.5_μm_thick_by_direct_absorption_percent": 23.5}, "ground_state": {"method": "r²SCAN+rVV10", "program": "dft", "energy_above_hull_meV_per_atom": 40, "magnetic_order": "none"}, "notes_on_the_results": {"notes": ["Every transition is moved up by 0.56 eV, which makes the least direct gap 1.13 eV, as in HSE06. The band gap in HSE06 is 0.91 eV, and without phonons nothing is absorbed between the two.", "The transition across r²SCAN+rVV10's least direct gap, at Γ, is forbidden or nearly so: its Kane energy 2|p|²/m is under 0.01 eV. No transition at that point up to 3.0 eV higher has a mean Kane energy of 1 eV. But absorption is strong just above that gap, so the transition across the least direct gap doesn't describe the edge.", "The polarisations' onsets lie close together: their spread, from where one reaches 1 per μm to where all do, is 0.01 eV.", "Up to 8 eV, the mean ε₂, smoothed by 0.1 eV, has peaks of 17 at 1.3 eV, 0.77 at 2.6 eV, 1.2 at 3.7 eV and 2.7 at 4.2 eV.", "Light of 589 nm lies above the direct gap, so the index there is the real part of a complex one, which we haven't tested and which can change fast with the wavelength. The mean index doesn't rise from 656 nm to 486, where it is 1.14 and 1.12, so it has no Abbe number.", "Sunlight (AM1.5G) offers 52.1 mA/cm² above the band gap of 0.91 eV, of which a film 500 nm thick on a mirror, with no reflection at its front, absorbs 41.0 by direct transitions. With only the radiative loss of a perfect absorber with that gap, a film's efficiency would be 23.5%.", "Spin–orbit coupling, which is left out, narrows the band gap by 0.08 eV, and may move the onsets by as much.", "The remaining notes are on the crystal's structure and ground state.", "In r²SCAN+rVV10, a gap as narrow as this crystal's is often half the real one, or less."]}, "run_times": {"this_property": ["HSE06 single point with band energies (8 atoms, 75 k-points, bands at 4 k-points): 22 s on 16 vCPUs (AMD EPYC).", "HSE06 single point (8 atoms, 75 k-points): 12 s on 16 vCPUs (AMD EPYC).", "r²SCAN+rVV10 single point with independent-particle optics (8 atoms, 5×5×5 k-mesh, 85 bands, k·p interpolation between the k-points): 78 s on 4 vCPUs (Intel Xeon).", "r²SCAN+rVV10 single point with independent-particle optics (8 atoms, 5×5×5 k-mesh, 1 k-point for the optics, 14 empty bands): 63 s on 4 vCPUs (Intel Xeon).", "Together these used 18 vCPU-minutes."]}}